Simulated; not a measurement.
{"formula": "MgAuF6", "space_group": "C2/c", "property": "a calculation that gave no result", "of": {"calculation": "magnetocrystalline anisotropy", "settings": {"functional": "r2SCAN", "self-consistent": false}}, "method": {"name": "magnetocrystalline anisotropy, for the crystal as relaxed in r²SCAN", "program": "dft"}, "notes": ["The remaining notes are on the crystal's structure and ground state.", "r²SCAN can choose the wrong magnetic order, or give one to a crystal that really has none."], "caution": "The crystal's structure or ground state is in some doubt; see the notes after the results.", "structure": {"cell": {"a": 4.888, "b": 8.642, "c": 9.437, "beta": 90.93}, "sites": [["Mg", "4e", 0, 0.3241, 0.25], ["Au", "4a", 0, 0, 0], ["F", "8f", 0.1579, 0.1549, 0.3762], ["F", "8f", 0.177, 0.4863, 0.3783], ["F", "8f", 0.1836, 0.1723, 0.8692]], "relaxed_in": "r²SCAN", "starting_structure": "a calculated one from the Alexandria database"}, "ground_state": {"method": "r²SCAN", "program": "dft", "energy_above_hull_meV_per_atom": 72, "magnetic_order": "antiferromagnetic"}, "notes_on_the_results": {"notes": ["The anisotropy is not settled, since second variation couldn't be solved, and self-consistent runs alone aren't made for an order of so low a symmetry. The finest k-mesh has 75 points, with a smearing of 0.05 eV.", "The remaining notes are on the crystal's structure and ground state.", "The crystal's relaxation began in space group P-31c with 16 atoms in the primitive cell, and didn't keep that symmetry.", "Without a U, the gap in r²SCAN of a compound with moments on an open d shell can be several times too narrow."]}, "run_times": {"this_calculation": ["r²SCAN single point with force-theorem magnetic anisotropy, stopped by an error (16 atoms, 75 k-points, spin-polarised): 34 s on 16 vCPUs (Intel Xeon).", "r²SCAN single point (16 atoms, 75 k-points, spin-polarised): 19 s on 16 vCPUs (Intel Xeon).", "pymatgen, Ewald sums of magnetic dipoles: 1 s on 4 vCPUs (AMD EPYC).", "Together these used 14 vCPU-minutes."]}}